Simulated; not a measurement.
{"formula": "BaIrInGe", "space_group": "P4/nmm", "property": "electric field gradients and quadrupole couplings", "method": {"name": "r²SCAN", "program": "dft", "known_error": "These runs use's own PAW data, which differ from the ground state's."}, "notes": ["The gradients are for atoms at rest. Vzz is the tensor's principal value of largest size. A coupling is the size of eQVzz/h, for the isotope's tabulated quadrupole moment Q (Stone, IAEA, INDC(NDS)-0833, 2021).", "Spin–orbit coupling is left out, which can move the gradients at and beside Ir and In. In our tests it moved some heavy elements' by next to nothing, and Bi's in Bi₂Se₃ by over half."], "caution": "Some of these results are doubtful; see the notes after them.", "values": {"sites": {"Ba": {"Vzz_1e21_V_per_m2": -12.9, "asymmetry": 0.0, "isotope": "137Ba", "quadrupole_coupling_size_MHz": 73.5, "highest_NQR_line_MHz": 36.8}, "Ir": {"Vzz_1e21_V_per_m2": 11.8, "asymmetry": 0.0, "Vzz_axis": "along c", "isotope": "191Ir", "quadrupole_coupling_size_MHz": 232, "highest_NQR_line_MHz": 116}, "In": {"Vzz_1e21_V_per_m2": 1.29, "asymmetry": 0.0, "isotope": "115In", "quadrupole_coupling_size_MHz": 24.2, "highest_NQR_line_MHz": 4.03}, "Ge": {"Vzz_1e21_V_per_m2": -2.13, "asymmetry": 0.0, "isotope": "73Ge", "quadrupole_coupling_size_MHz": 10.1, "highest_NQR_line_MHz": 1.68}}}, "structure": {"origin_choice": 2, "cell": {"a": 4.207, "c": 12.371}, "sites": [["Ba", "2c", 0.25, 0.25, 0.2352], ["Ir", "2a", 0.75, 0.25, 0], ["In", "2b", 0.75, 0.25, 0.5], ["Ge", "2c", 0.25, 0.25, 0.8961]], "relaxed_in": "r²SCAN", "starting_structure": "a calculated one from the Alexandria database"}, "ground_state": {"method": "r²SCAN", "program": "dft", "energy_above_hull_meV_per_atom": 98, "magnetic_order": "none"}, "notes_on_the_results": {"notes": ["By Löwdin's projections in the DFT code, Ir's d orbitals hold 8.09 electrons, and dxy + dx²−y² − (dxz + dyz)/2 − dz² is −0.23, with z along the axis of Vzz. These counts move charge from anions to cations, so they compare only between sites with like neighbours, and to about 0.03 electron. A positive imbalance makes Vzz more positive, but uneven p orbitals, which aren't counted, often outweigh it.", "The gradient at Ir is less sure than the known error says.", "At Ba, In and Ge, a coarser mesh of k-points may change the gradient by up to a quarter, or by 0.04 × 10²¹ V/m² where it is small."]}, "run_times": {"this_property": ["r²SCAN single point with electric field gradients (8 atoms, 1,800 k-points): 80 s on 4 vCPUs (Intel Xeon).", "r²SCAN single point with electric field gradients on a coarser k-mesh as a check (8 atoms, 864 k-points): 47 s on 4 vCPUs (Intel Xeon).", "r²SCAN single point (8 atoms, 392 k-points): 30 s on 4 vCPUs (Intel Xeon).", "Together these used 10 vCPU-minutes."]}}